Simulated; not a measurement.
{"formula": "RbEuCr2O8", "space_group": "C2/m", "property": "magnetic ground state among collinear orders", "method": {"name": "r²SCAN", "program": "dft", "known_error": "On compounds whose moments are Eu's in our tests, it told rightly whether a magnet has a net moment or is an antiferromagnet in 40 of 65, gave a net moment to 25 of the 51 antiferromagnets, and gave moments to all 6 that have no magnetic order. Its competing phases and elements may have used any of our builds. Put on one zero, their energies agreed within 0.13 meV per atom in nine of ten, but about one magnetic run in fifty ended in another state."}, "notes": ["The moments are spins alone, and a site's is that within a sphere whose radius is about 0.4 of its atom's shortest bond.", "r²SCAN puts Eu's filled 4f levels too high, which narrows the gap of a compound of divalent Eu or closes it, and its volume can be 5% too small. It also binds trivalent Eu too weakly, by about 0.6 eV for each Eu atom beyond its usual error, in our test against measurement.", "Beside the open 4f shell of trivalent Ce, Eu or Yb, the gap in r²SCAN usually opens at the 4f levels, and was 4 to 8 times too narrow in our tests on five oxides."], "caution": "Some of these results are doubtful; see the notes after them.", "values": {"magnetic_order": "ferromagnetic", "kind_of_order_is_decided_in_this_method": false, "net_moment_μB_per_formula_unit": 6.0, "magnetisation_T": 0.32, "site_moments_μB": {"Eu": 5.94}, "list_of_orders": [{"order": "parallel spins", "energy_meV_per_magnetic_atom": 0}, {"order": "spins opposed in none of the Eu–Eu pairs at 5.38 Å and all at 8.39 Å", "energy_meV_per_magnetic_atom": 0.0}, {"order": "spins opposed in half of the Eu–Eu pairs at 5.38 Å and none at 8.39 Å", "energy_meV_per_magnetic_atom": 0.9}, {"order": "spins opposed in half of the Eu–Eu pairs at 5.38 Å and all at 8.39 Å", "energy_meV_per_magnetic_atom": 0.9}, {"order": "spins opposed in all of the Eu–Eu pairs at 5.38 Å and all at 8.39 Å", "energy_meV_per_magnetic_atom": 1.6}]}, "structure": {"cell": {"a": 9.041, "b": 5.851, "c": 8.387, "beta": 93.74}, "sites": [["Rb", "2a", 0, 0, 0], ["Eu", "2c", 0, 0, 0.5], ["Cr", "4i", 0.3811, 0, 0.7186], ["O", "4i", 0.2487, 0, 0.5747], ["O", "4i", 0.3146, 0, 0.8905], ["O", "8j", 0.0165, 0.2671, 0.2995]], "relaxed_in": "r²SCAN", "starting_structure": "a guess, made by putting other elements into another crystal's structure, and relaxing or resizing it with learned potentials"}, "ground_state": {"method": "r²SCAN", "program": "dft", "energy_above_hull_meV_per_atom": 0}, "notes_on_the_results": {"notes": ["By their coarse meshes of k-points, the list's energies can be several meV off.", "Its Eu has a moment of about 6 μB, which marks it as trivalent, or nearly so. The real trivalent ion has no moment in its ground state, since its orbital moment, which is left out here, cancels its spin. r²SCAN also puts its one empty majority-spin 4f level at or just above the Fermi level, which closes any real gap or makes it far too narrow.", "The magnetic order is undecided, since the lowest states are too close to rank with confidence. One of them has opposed spins and no net moment, and the values are for another.", "This is the lowest state found from six collinear starts. The list's distances and energies, per Eu, are from rougher runs with fewer k-points, on the structure relaxed from parallel spins. With the full k-points, and relaxed only where that promised a gain, the best other state lies within 0.1 meV per Eu of it. In the rougher runs, an opposed order at +1.6 meV per Eu has a gap in r²SCAN that is 0.14 eV wider than parallel spins'. The list leaves out further states, from +1.6 up."]}}